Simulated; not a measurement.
{"formula": "Nb2VSe6", "space_group": "P-1", "property": "one free layer's structure and bands, and the energy to peel it off the crystal", "method": {"name": "r²SCAN+rVV10, with HSE06 for the gap that is marked so", "program": "dft", "known_error": "Layers with moments or a Hubbard U are all but untested against measurement, and in our tests of r²SCAN+rVV10 on others its exfoliation energies lay within the wide scatter of measurements for three crystals and 35% under the one measurement for a fourth, the gaps of 11 monolayers were on average a fifth narrower than tunnelling spectra give on a substrate (which itself narrows them), and the ionisation energies of three dichalcogenides were within 0.15 eV of the usual values on a substrate, so that with the narrow gaps their affinities came out 0.4 to 0.6 eV too large, while wide-gap BN's ionisation energy was 1.5 eV too small. Those tests were all without HSE06."}, "notes": ["The gap is called direct or indirect in the zone of the layer's magnetic cell.", "Here k is in the reciprocal vectors of the layer's cell.", "The layer's values leave out spin–orbit coupling.", "The free layer keeps the order of spins that it has within the crystal, and no other was tried.", "The shortest contact between the crystal's layers is Se–Se.", "The layer was relaxed with about 14 Å of vacuum between its images, keeping its symmetry, and wasn't tested for distortions or unstable vibrations. Its cell is converged to about 0.3% by its stress, with any steps made between relaxations in fixed cells.", "The space group and the ground state are the bulk crystal's, as are the sizes of the errors in the later notes, though their warnings about the method hold for the layer too.", "The remaining notes are on the crystal's structure and ground state.", "Without a U, r²SCAN+rVV10 can turn an insulating sulfide or selenide with moments into a metal, as r²SCAN did GaV₄S₈ in our tests, though most such metals had no gap in HSE06 either.", "r²SCAN+rVV10 can give a metal moments that are too large, or that the real one lacks, and can choose the wrong order."], "caution": "Some of these results are doubtful; see the notes after them.", "values": {"exfoliation_energy_meV_per_Å2": 20.8, "exfoliation_energy_meV_per_atom": 74, "exfoliation_energy_from_a_better_stacking_meV_per_Å2": 22.8, "layer_band_gap_eV": 0.08, "layer_gap_is_direct": false, "layer_least_direct_gap_eV": 0.26, "layer_valence_top_at": "k = (0.5, 0)", "layer_conduction_bottom_at": "a point near k = (0.1, −0.19)", "layer_band_gap_hse06_eV": 0.56, "layer_ionisation_energy_eV": 5.36, "layer_electron_affinity_eV": 5.28, "layer_magnetic_order": "antiferromagnetic", "layer_thickness_between_outermost_nuclei_Å": 3.32, "layer_strain_when_freed_percent": {"least": 0.1, "greatest": 0.2}, "layer_spacing_in_the_crystal_Å": 6.37, "shortest_contact_between_layers_Å": 3.76}, "structure": {"free_layer": {"layer_group_in_its_standard_setting": "p-1", "cell": {"a": 7.039, "b": 9.345, "gamma": 100.44}, "columns": ["element", "x", "y", "height_Å", "moment_within_its_sphere_μB"], "atoms": [["Nb", 0.3057, 0.3066, -0.108, 0.06], ["Nb", 0.8057, 0.3066, -0.108, -0.06], ["Nb", 0.1943, 0.6934, 0.108, -0.06], ["Nb", 0.6943, 0.6934, 0.108, 0.06], ["V", 0.0, 0.0, 0.0, 1.89], ["V", 0.5, 0.0, 0.0, -1.89], ["Se", 0.2727, 0.1012, -1.659, 0.0], ["Se", 0.7727, 0.1012, -1.659, 0.0], ["Se", 0.4484, 0.7827, -1.594, 0.02], ["Se", 0.9484, 0.7827, -1.594, -0.02], ["Se", 0.11, 0.4487, -1.515, -0.01], ["Se", 0.61, 0.4487, -1.515, 0.01], ["Se", 0.39, 0.5513, 1.515, 0.01], ["Se", 0.89, 0.5513, 1.515, -0.01], ["Se", 0.0516, 0.2173, 1.594, -0.02], ["Se", 0.5516, 0.2173, 1.594, 0.02], ["Se", 0.2273, 0.8988, 1.659, 0.0], ["Se", 0.7273, 0.8988, 1.659, 0.0]], "relaxed_in": "r²SCAN+rVV10"}, "bulk_crystal": {"cell": {"a": 3.514, "b": 7.555, "c": 8.337, "alpha": 71.64, "beta": 78.08, "gamma": 89.8}, "sites": [["Nb", "2i", 0.3848, 0.685, 0.3005], ["V", "1a", 0, 0, 0], ["Se", "2i", 0.1598, 0.0766, 0.6713], ["Se", "2i", 0.1678, 0.5801, 0.6579], ["Se", "2i", 0.4892, 0.2459, 0.014]], "relaxed_in": "r²SCAN+rVV10", "starting_structure": "a calculated one from the Alexandria database"}}, "ground_state": {"method": "r²SCAN+rVV10", "program": "dft", "energy_above_hull_meV_per_atom": 32, "magnetic_order": "antiferromagnetic"}, "notes_on_the_results": {"notes": ["By an estimate from runs of rigid layers, the crystal would gain 2.0 meV/Å² by sliding its layers to another stacking.", "Where the edges lie is less sure than the gap, since other valleys may come close.", "In HSE06, by the DFT code, at the same positions and without spin–orbit coupling, the layer's gap is 0.56 eV. The crystal's gap in HSE06 is 0.27 eV.", "The cell given is the layer's magnetic one, with 2 times the area of its chemical cell.", "r²SCAN can give a metal moments that the real one lacks, so the layer's may be false, and so may the gap that it has with them.", "The remaining notes are on the crystal's structure and ground state.", "The crystal's relaxation began in space group C2/m with 9 atoms in the primitive cell, and didn't keep that symmetry.", "Against the structure on which the magnetic orders were first compared, the lowest one's relaxation strains the crystal by up to 1.8% and shifts atoms by up to 0.18 Å."]}, "run_times": {"this_property": ["r²SCAN+rVV10 single point, 11 runs (18 atoms, spin-polarised): from 28 s (48 k-points, cell with vacuum) to 2.2 min (528 k-points) on 16 vCPUs (AMD EPYC), summing to 19 min.", "r²SCAN+rVV10 relaxation in a fixed cell, 5 runs (18 atoms, 48 k-points, spin-polarised, cell with vacuum): from 49 s to 90 s (both of those: 5 steps) on 16 vCPUs (AMD EPYC), summing to 5.8 min.", "r²SCAN+rVV10 single point with band energies, 3 runs (18 atoms, 48 k-points, spin-polarised, cell with vacuum): from 89 s (bands at 30 k-points) to 3.1 min (bands at 101 k-points) on 16 vCPUs (AMD EPYC), summing to 6.4 min.", "HSE06 single point with band energies, 9 runs (18 atoms, spin-polarised): from 83 s (48 k-points, bands at 7 k-points) to 3.0 min (6 k-points, bands at 21 k-points, cell with vacuum) on 32 vCPUs (AMD EPYC), summing to 17 min.", "PBEsol+U single point, 12 runs (18 atoms, spin-polarised): from 12 s to 37 s (both of those: 8 k-points) on 4 vCPUs (AMD EPYC), summing to 3.9 min.", "PBEsol+U search for the lowest filling of the orbitals, 2 runs (18 atoms, spin-polarised, light settings): 1.8 min (8 k-points) and 3.1 min (4 k-points, cell with vacuum) on 4 vCPUs (AMD EPYC).", "Together these used 18 vCPU-hours."]}}